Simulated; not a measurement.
{"series": "Gases splitting across Hf–N in amorphous Hf₂Si₂O₅N₂", "what_changes": "the gas", "about": "These values are gathered from the members' own records, and the series may have further members that aren't given here. A pair of members is compared in the methods that have both. The methods disagree on it if two put it in opposite orders, each by more than any stated margin, and it's otherwise too close to tell if one is within that margin. Signs are counted likewise. A percentage is null where the mean size is within the margin. Agreement between methods doesn't show that they're right.", "quantities": [{"quantity": "the lowest top over the free gas, in eV", "methods_and_checks": ["Plane-wave PAW DFT in VASP 6.6.1, at Γ, in periodic amorphous cells with no surface, which a learned potential quenched or annealed and DFT relaxed. The learned potential PET-MAD searched the bonds, and r²SCAN+rVV10 repeated a few. The other methods are single points at its structures. A molecule H–Y splits across a bond M–X, to give M–Y and X–H. It reacts, with no second one to help it, and energies have no zero-point term. A top is a path's highest saddle, and its barrier counts from the lowest minimum found before it, inside the film. A lowest value is among the few bonds that DFT repeated, and a typical one is a mean over about three near the potential's median. Energies over the free gas include the strain of making room in a cell of fixed volume, which a surface would spare, and which can outweigh the bonds' own energies in a dense film or for a large molecule. At a metal, Y usually ends among several cations, of which M is only one and needn't be the nearest, so a film's different bonds can give much the same products. In a silicate X may have no second Si, so that the reaction there cuts no bridge between two Si. These reactions missed our thin check against measurements: the lowest energies of reaction were about 1.1 eV (530%) too low, the measured ones lay between our lowest and typical ones, and one of three orders was wrong. In small molecules all four functionals put such tops about 0.2 eV (15%) under CCSD(T)'s, so their agreement doesn't bound the error. A typical value is also unsure by about 0.2 eV (11 to 27%), from the choice of bonds. In films with a metal, a harder search moved values by up to 0.4 eV (about half their size), and a large molecule's typical ones by far more."], "members": [{"member": "H₂", "note": "Of the 6 bonds studied, the molecule gives products that would hardly last at 1. M and X stay bonded.", "r²SCAN+rVV10": 0.49, "r²SCAN": 0.61, "rev-vdW-DF2": 0.57, "PBE0-D3(BJ)": 0.44}, {"member": "NH₃", "note": "M and X stay bonded. The path's own end is only 0.03 eV under its top, so the way on to the products' lowest form may pass higher.", "r²SCAN+rVV10": -0.31, "r²SCAN": 0.02, "rev-vdW-DF2": -0.1, "PBE0-D3(BJ)": -0.28}, {"member": "H₂O", "note": "M and X stay bonded.", "r²SCAN+rVV10": -0.72, "r²SCAN": -0.44, "rev-vdW-DF2": -0.56, "PBE0-D3(BJ)": -0.57}, {"member": "HF", "note": "Of the 7 bonds studied, the molecule splits at another bond first at 5 and falls apart with no barrier once it's put there at 2. The lowest start with no barrier lies about 0.5 eV under the free gas, in r²SCAN+rVV10. By the potential, the molecule splits at another bond first at 13 of 24 random bonds, so it may have easier ways to react."}, {"member": "HCl", "note": "Of the 6 bonds studied, the molecule falls apart with no barrier once it's put there at 5. The lowest start with no barrier lies about 0.7 eV over the free gas, in r²SCAN+rVV10. By the potential, the molecule splits at another bond first at 6 of 24 random bonds, so it may have easier ways to react. M and X stay bonded.", "r²SCAN+rVV10": 0.68, "r²SCAN": 1.05, "rev-vdW-DF2": 0.83, "PBE0-D3(BJ)": 0.74}], "agreement": {"margin": 0.1, "all methods": {"on_each_member's_sign": {"agree": 3, "disagree": 0, "too_close_to_tell": 1}, "on_each_pair's_order": {"agree": 6, "disagree": 0}}, "r²SCAN against r²SCAN+rVV10": {"on_each_member's_sign": {"agree": 3, "disagree": 0, "too_close_to_tell": 1}, "on_each_pair's_order": {"agree": 6, "disagree": 0}, "mean_difference": 0.275, "mean_absolute_difference_as_percent_of_the_mean_size": 50.0, "mean_absolute_difference_in_changes_between_members_as_percent_of_their_mean_size": 16.0}, "rev-vdW-DF2 against r²SCAN+rVV10": {"on_each_member's_sign": {"agree": 3, "disagree": 0, "too_close_to_tell": 1}, "on_each_pair's_order": {"agree": 6, "disagree": 0}, "mean_difference": 0.15, "mean_absolute_difference_as_percent_of_the_mean_size": 27.3, "mean_absolute_difference_in_changes_between_members_as_percent_of_their_mean_size": 8.0}, "PBE0-D3(BJ) against r²SCAN+rVV10": {"on_each_member's_sign": {"agree": 4, "disagree": 0}, "on_each_pair's_order": {"agree": 6, "disagree": 0}, "mean_difference": 0.0475, "mean_absolute_difference_as_percent_of_the_mean_size": 13.2, "mean_absolute_difference_in_changes_between_members_as_percent_of_their_mean_size": 12.6}}}, {"quantity": "the barrier at the bond with the lowest top, in eV", "methods_and_checks": ["Plane-wave PAW DFT in VASP 6.6.1, at Γ, in periodic amorphous cells with no surface, which a learned potential quenched or annealed and DFT relaxed. The learned potential PET-MAD searched the bonds, and r²SCAN+rVV10 repeated a few. The other methods are single points at its structures. A molecule H–Y splits across a bond M–X, to give M–Y and X–H. It reacts, with no second one to help it, and energies have no zero-point term. A top is a path's highest saddle, and its barrier counts from the lowest minimum found before it, inside the film. A lowest value is among the few bonds that DFT repeated, and a typical one is a mean over about three near the potential's median. Energies over the free gas include the strain of making room in a cell of fixed volume, which a surface would spare, and which can outweigh the bonds' own energies in a dense film or for a large molecule. At a metal, Y usually ends among several cations, of which M is only one and needn't be the nearest, so a film's different bonds can give much the same products. In a silicate X may have no second Si, so that the reaction there cuts no bridge between two Si. These reactions missed our thin check against measurements: the lowest energies of reaction were about 1.1 eV (530%) too low, the measured ones lay between our lowest and typical ones, and one of three orders was wrong. In small molecules all four functionals put such tops about 0.2 eV (15%) under CCSD(T)'s, so their agreement doesn't bound the error. A typical value is also unsure by about 0.2 eV (11 to 27%), from the choice of bonds. In films with a metal, a harder search moved values by up to 0.4 eV (about half their size), and a large molecule's typical ones by far more."], "members": [{"member": "H₂", "note": "Of the 6 bonds studied, the molecule gives products that would hardly last at 1. M and X stay bonded.", "r²SCAN+rVV10": 0.42, "r²SCAN": 0.42, "rev-vdW-DF2": 0.43, "PBE0-D3(BJ)": 0.42}, {"member": "NH₃", "note": "M and X stay bonded. The path's own end is only 0.03 eV under its top, so the way on to the products' lowest form may pass higher.", "r²SCAN+rVV10": 1.17, "r²SCAN": 1.17, "rev-vdW-DF2": 1.15, "PBE0-D3(BJ)": 1.17}, {"member": "H₂O", "note": "M and X stay bonded.", "r²SCAN+rVV10": 0.17, "r²SCAN": 0.18, "rev-vdW-DF2": 0.13, "PBE0-D3(BJ)": 0.21}, {"member": "HF", "note": "Of the 7 bonds studied, the molecule splits at another bond first at 5 and falls apart with no barrier once it's put there at 2. By the potential, the molecule splits at another bond first at 13 of 24 random bonds, so it may have easier ways to react."}, {"member": "HCl", "note": "Of the 6 bonds studied, the molecule falls apart with no barrier once it's put there at 5. By the potential, the molecule splits at another bond first at 6 of 24 random bonds, so it may have easier ways to react. M and X stay bonded.", "r²SCAN+rVV10": 0.55, "r²SCAN": 0.55, "rev-vdW-DF2": 0.55, "PBE0-D3(BJ)": 0.6}], "agreement": {"margin": 0.1, "all methods": {"on_each_member's_sign": {"agree": 4, "disagree": 0}, "on_each_pair's_order": {"agree": 6, "disagree": 0}}, "r²SCAN against r²SCAN+rVV10": {"on_each_member's_sign": {"agree": 4, "disagree": 0}, "on_each_pair's_order": {"agree": 6, "disagree": 0}, "mean_difference": 0.0025, "mean_absolute_difference_as_percent_of_the_mean_size": 0.4, "mean_absolute_difference_in_changes_between_members_as_percent_of_their_mean_size": 1.0}, "rev-vdW-DF2 against r²SCAN+rVV10": {"on_each_member's_sign": {"agree": 4, "disagree": 0}, "on_each_pair's_order": {"agree": 6, "disagree": 0}, "mean_difference": -0.0125, "mean_absolute_difference_as_percent_of_the_mean_size": 3.0, "mean_absolute_difference_in_changes_between_members_as_percent_of_their_mean_size": 5.4}, "PBE0-D3(BJ) against r²SCAN+rVV10": {"on_each_member's_sign": {"agree": 4, "disagree": 0}, "on_each_pair's_order": {"agree": 6, "disagree": 0}, "mean_difference": 0.0225, "mean_absolute_difference_as_percent_of_the_mean_size": 3.9, "mean_absolute_difference_in_changes_between_members_as_percent_of_their_mean_size": 6.1}}}, {"quantity": "the lowest energy of reaction, in eV", "methods_and_checks": ["Plane-wave PAW DFT in VASP 6.6.1, at Γ, in periodic amorphous cells with no surface, which a learned potential quenched or annealed and DFT relaxed. The learned potential PET-MAD searched the bonds, and r²SCAN+rVV10 repeated a few. The other methods are single points at its structures. A molecule H–Y splits across a bond M–X, to give M–Y and X–H. It reacts, with no second one to help it, and energies have no zero-point term. A top is a path's highest saddle, and its barrier counts from the lowest minimum found before it, inside the film. A lowest value is among the few bonds that DFT repeated, and a typical one is a mean over about three near the potential's median. Energies over the free gas include the strain of making room in a cell of fixed volume, which a surface would spare, and which can outweigh the bonds' own energies in a dense film or for a large molecule. At a metal, Y usually ends among several cations, of which M is only one and needn't be the nearest, so a film's different bonds can give much the same products. In a silicate X may have no second Si, so that the reaction there cuts no bridge between two Si. These reactions missed our thin check against measurements: the lowest energies of reaction were about 1.1 eV (530%) too low, the measured ones lay between our lowest and typical ones, and one of three orders was wrong. In small molecules all four functionals put such tops about 0.2 eV (15%) under CCSD(T)'s, so their agreement doesn't bound the error. A typical value is also unsure by about 0.2 eV (11 to 27%), from the choice of bonds. In films with a metal, a harder search moved values by up to 0.4 eV (about half their size), and a large molecule's typical ones by far more."], "members": [{"member": "H₂", "note": "M and X stay bonded.", "r²SCAN+rVV10": -0.5, "r²SCAN": -0.39, "rev-vdW-DF2": -0.29, "PBE0-D3(BJ)": -0.71}, {"member": "NH₃", "note": "M and X stay bonded.", "r²SCAN+rVV10": -1.53, "r²SCAN": -1.2, "rev-vdW-DF2": -1.32, "PBE0-D3(BJ)": -1.55}, {"member": "H₂O", "note": "M and X stay bonded.", "r²SCAN+rVV10": -1.78, "r²SCAN": -1.51, "rev-vdW-DF2": -1.56, "PBE0-D3(BJ)": -1.62}, {"member": "HF", "note": "M and X stay bonded.", "r²SCAN+rVV10": -2.2, "r²SCAN": -1.98, "rev-vdW-DF2": -1.96, "PBE0-D3(BJ)": -1.95}, {"member": "HCl", "note": "M and X stay bonded.", "r²SCAN+rVV10": -1.49, "r²SCAN": -1.1, "rev-vdW-DF2": -1.22, "PBE0-D3(BJ)": -1.64}], "agreement": {"margin": 0.1, "all methods": {"on_each_member's_sign": {"agree": 5, "disagree": 0}, "on_each_pair's_order": {"agree": 7, "disagree": 0, "too_close_to_tell": 3}}, "r²SCAN against r²SCAN+rVV10": {"on_each_member's_sign": {"agree": 5, "disagree": 0}, "on_each_pair's_order": {"agree": 9, "disagree": 0, "too_close_to_tell": 1}, "mean_difference": 0.264, "mean_absolute_difference_as_percent_of_the_mean_size": 17.6, "mean_absolute_difference_in_changes_between_members_as_percent_of_their_mean_size": 18.2}, "rev-vdW-DF2 against r²SCAN+rVV10": {"on_each_member's_sign": {"agree": 5, "disagree": 0}, "on_each_pair's_order": {"agree": 9, "disagree": 0, "too_close_to_tell": 1}, "mean_difference": 0.23, "mean_absolute_difference_as_percent_of_the_mean_size": 15.3, "mean_absolute_difference_in_changes_between_members_as_percent_of_their_mean_size": 4.1}, "PBE0-D3(BJ) against r²SCAN+rVV10": {"on_each_member's_sign": {"agree": 5, "disagree": 0}, "on_each_pair's_order": {"agree": 7, "disagree": 0, "too_close_to_tell": 3}, "mean_difference": 0.006, "mean_absolute_difference_as_percent_of_the_mean_size": 10.5, "mean_absolute_difference_in_changes_between_members_as_percent_of_their_mean_size": 33.3}}}, {"quantity": "a typical top over the free gas, in eV", "methods_and_checks": ["Plane-wave PAW DFT in VASP 6.6.1, at Γ, in periodic amorphous cells with no surface, which a learned potential quenched or annealed and DFT relaxed. The learned potential PET-MAD searched the bonds, and r²SCAN+rVV10 repeated a few. The other methods are single points at its structures. A molecule H–Y splits across a bond M–X, to give M–Y and X–H. It reacts, with no second one to help it, and energies have no zero-point term. A top is a path's highest saddle, and its barrier counts from the lowest minimum found before it, inside the film. A lowest value is among the few bonds that DFT repeated, and a typical one is a mean over about three near the potential's median. Energies over the free gas include the strain of making room in a cell of fixed volume, which a surface would spare, and which can outweigh the bonds' own energies in a dense film or for a large molecule. At a metal, Y usually ends among several cations, of which M is only one and needn't be the nearest, so a film's different bonds can give much the same products. In a silicate X may have no second Si, so that the reaction there cuts no bridge between two Si. These reactions missed our thin check against measurements: the lowest energies of reaction were about 1.1 eV (530%) too low, the measured ones lay between our lowest and typical ones, and one of three orders was wrong. In small molecules all four functionals put such tops about 0.2 eV (15%) under CCSD(T)'s, so their agreement doesn't bound the error. A typical value is also unsure by about 0.2 eV (11 to 27%), from the choice of bonds. In films with a metal, a harder search moved values by up to 0.4 eV (about half their size), and a large molecule's typical ones by far more."], "members": [{"member": "H₂", "note": "It's over 3 bonds. M and X stay bonded at 2 of them. A doubt at one of them: With the final settings the products lie 0.03 eV under the top, so they would hardly last, and this top doesn't count as the lowest. A doubt at one of them: The path's own end is only 0.15 eV under its top, so the way on to the products' lowest form may pass higher. A doubt at one of them: With the gas taken from the path's start, the film relaxes to a form 0.27 eV over its first, so energies over the bare film may be too high by as much, and the barrier off by as much.", "r²SCAN+rVV10": 2.03, "r²SCAN": 2.14, "rev-vdW-DF2": 2.12, "PBE0-D3(BJ)": 1.92}, {"member": "NH₃", "note": "It's over 3 bonds. M and X stay bonded at 1 of them. A doubt at one of them: The path's own end is only 0.08 eV under its top, so the way on to the products' lowest form may pass higher. A doubt at one of them: With the gas taken from the path's start, the film relaxes to a form 0.94 eV over its first, so energies over the bare film may be too high by as much, and the barrier off by as much.", "r²SCAN+rVV10": 1.79, "r²SCAN": 2.11, "rev-vdW-DF2": 2.04, "PBE0-D3(BJ)": 1.72}, {"member": "H₂O", "note": "It's over 3 bonds. The potential found a path of this reaction's own at only 13 of 24 random bonds. M and X stay bonded at 3 of them. A doubt at one of them: The path's own end is only 0.09 eV under its top, so the way on to the products' lowest form may pass higher.", "r²SCAN+rVV10": 0.68, "r²SCAN": 0.95, "rev-vdW-DF2": 0.85, "PBE0-D3(BJ)": 0.8}, {"member": "HF", "note": "Of the 3 typical bonds studied, the molecule splits at another bond first at 3."}, {"member": "HCl", "note": "Of the 3 typical bonds studied, the molecule falls apart with no barrier once it's put there at 3."}], "agreement": {"margin": 0.1, "all methods": {"on_each_member's_sign": {"agree": 3, "disagree": 0}, "on_each_pair's_order": {"agree": 2, "disagree": 0, "too_close_to_tell": 1}}, "r²SCAN against r²SCAN+rVV10": {"on_each_member's_sign": {"agree": 3, "disagree": 0}, "on_each_pair's_order": {"agree": 2, "disagree": 0, "too_close_to_tell": 1}, "mean_difference": 0.233, "mean_absolute_difference_as_percent_of_the_mean_size": 15.6, "mean_absolute_difference_in_changes_between_members_as_percent_of_their_mean_size": 15.6}, "rev-vdW-DF2 against r²SCAN+rVV10": {"on_each_member's_sign": {"agree": 3, "disagree": 0}, "on_each_pair's_order": {"agree": 2, "disagree": 0, "too_close_to_tell": 1}, "mean_difference": 0.17, "mean_absolute_difference_as_percent_of_the_mean_size": 11.3, "mean_absolute_difference_in_changes_between_members_as_percent_of_their_mean_size": 11.9}, "PBE0-D3(BJ) against r²SCAN+rVV10": {"on_each_member's_sign": {"agree": 3, "disagree": 0}, "on_each_pair's_order": {"agree": 3, "disagree": 0}, "mean_difference": -0.02, "mean_absolute_difference_as_percent_of_the_mean_size": 6.7, "mean_absolute_difference_in_changes_between_members_as_percent_of_their_mean_size": 17.0}}}, {"quantity": "a typical energy of reaction, in eV", "methods_and_checks": ["Plane-wave PAW DFT in VASP 6.6.1, at Γ, in periodic amorphous cells with no surface, which a learned potential quenched or annealed and DFT relaxed. The learned potential PET-MAD searched the bonds, and r²SCAN+rVV10 repeated a few. The other methods are single points at its structures. A molecule H–Y splits across a bond M–X, to give M–Y and X–H. It reacts, with no second one to help it, and energies have no zero-point term. A top is a path's highest saddle, and its barrier counts from the lowest minimum found before it, inside the film. A lowest value is among the few bonds that DFT repeated, and a typical one is a mean over about three near the potential's median. Energies over the free gas include the strain of making room in a cell of fixed volume, which a surface would spare, and which can outweigh the bonds' own energies in a dense film or for a large molecule. At a metal, Y usually ends among several cations, of which M is only one and needn't be the nearest, so a film's different bonds can give much the same products. In a silicate X may have no second Si, so that the reaction there cuts no bridge between two Si. These reactions missed our thin check against measurements: the lowest energies of reaction were about 1.1 eV (530%) too low, the measured ones lay between our lowest and typical ones, and one of three orders was wrong. In small molecules all four functionals put such tops about 0.2 eV (15%) under CCSD(T)'s, so their agreement doesn't bound the error. A typical value is also unsure by about 0.2 eV (11 to 27%), from the choice of bonds. In films with a metal, a harder search moved values by up to 0.4 eV (about half their size), and a large molecule's typical ones by far more."], "members": [{"member": "H₂", "note": "It's over 3 bonds. M and X stay bonded at 2 of them. With the final settings the products lie 0.03 eV under the top, so they would hardly last, and this top doesn't count as the lowest. A doubt at one of them: With the gas taken from the path's start, the film relaxes to a form 0.27 eV over its first, so energies over the bare film may be too high by as much, and the barrier off by as much.", "r²SCAN+rVV10": 1.69, "r²SCAN": 1.81, "rev-vdW-DF2": 1.78, "PBE0-D3(BJ)": 1.54}, {"member": "NH₃", "note": "It's over 3 bonds. M and X stay bonded at 1 of them. A doubt at one of them: With the gas taken from the path's start, the film relaxes to a form 0.94 eV over its first, so energies over the bare film may be too high by as much, and the barrier off by as much.", "r²SCAN+rVV10": 0.37, "r²SCAN": 0.7, "rev-vdW-DF2": 0.64, "PBE0-D3(BJ)": 0.29}, {"member": "H₂O", "note": "It's over 3 bonds. The potential found a path of this reaction's own at only 13 of 24 random bonds. M and X stay bonded at 3 of them.", "r²SCAN+rVV10": 0.21, "r²SCAN": 0.48, "rev-vdW-DF2": 0.41, "PBE0-D3(BJ)": 0.33}, {"member": "HF", "note": "It's over 3 bonds. The potential found a path of this reaction's own at only 9 of 24 random bonds. M and X stay bonded at 3 of them.", "r²SCAN+rVV10": -0.72, "r²SCAN": -0.52, "rev-vdW-DF2": -0.44, "PBE0-D3(BJ)": -0.53}, {"member": "HCl", "note": "It's over 3 bonds. The potential found a path of this reaction's own at only 12 of 24 random bonds. M and X stay bonded at 3 of them. A doubt at one of them: With the gas taken from the path's start, the film relaxes to a form 1.64 eV over its first, so energies over the bare film may be too high by as much.", "r²SCAN+rVV10": 0.37, "r²SCAN": 0.76, "rev-vdW-DF2": 0.51, "PBE0-D3(BJ)": 0.29}], "agreement": {"margin": 0.1, "all methods": {"on_each_member's_sign": {"agree": 5, "disagree": 0}, "on_each_pair's_order": {"agree": 7, "disagree": 0, "too_close_to_tell": 3}}, "r²SCAN against r²SCAN+rVV10": {"on_each_member's_sign": {"agree": 5, "disagree": 0}, "on_each_pair's_order": {"agree": 9, "disagree": 0, "too_close_to_tell": 1}, "mean_difference": 0.262, "mean_absolute_difference_as_percent_of_the_mean_size": 39.0, "mean_absolute_difference_in_changes_between_members_as_percent_of_their_mean_size": 13.5}, "rev-vdW-DF2 against r²SCAN+rVV10": {"on_each_member's_sign": {"agree": 5, "disagree": 0}, "on_each_pair's_order": {"agree": 8, "disagree": 0, "too_close_to_tell": 2}, "mean_difference": 0.196, "mean_absolute_difference_as_percent_of_the_mean_size": 29.2, "mean_absolute_difference_in_changes_between_members_as_percent_of_their_mean_size": 10.2}, "PBE0-D3(BJ) against r²SCAN+rVV10": {"on_each_member's_sign": {"agree": 5, "disagree": 0}, "on_each_pair's_order": {"agree": 7, "disagree": 0, "too_close_to_tell": 3}, "mean_difference": 0.0, "mean_absolute_difference_as_percent_of_the_mean_size": 18.5, "mean_absolute_difference_in_changes_between_members_as_percent_of_their_mean_size": 17.7}}}]}